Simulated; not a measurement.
{"formula": "Y4Ru3Pt", "space_group": "P4/mmm", "property": "orbital make-up of the electronic states", "method": {"name": "r²SCAN, with Löwdin's projections of the states", "program": "our DFT code", "known_error": "In our tests on 61 crystals, our DFT code and VASP agreed within 0.05 eV on a centre and 1 point on a share nine times in ten, but another choice of orbitals often changes a share by 10 to 60% of itself, and typically moves a centre by 0.1 eV, or by 0.3 for an early metal's d and 0.7 for a metal's p."}, "notes": ["Our DFT code projects the states on free atoms' orbitals, made orthogonal by Löwdin's method, and our own script averages over energy, so counts and shares are approximate.", "A shell's centre is the mean energy of the middle 80% of its filled states, over all its element's atoms, and its marks are the means around their 10% and 90% points. Its count includes its share of the bonds, so a formally empty shell has one too.", "Energies are from the Fermi level, and states are counted down to −12 eV, or −17 for Y 4d. A shell may have gaps between its marks, so its centre is a mean and needn't be a level. Weight in a distant band can pull a mark far out, and the centre too.", "Densities of states are of both spins, and are converged to about 5%, except beside narrow peaks and in dips. Those at the Fermi level are averaged over about 0.1 eV, so beside a steep edge they take in its tail.", "The rest of the states lies in shells that aren't named, such as most elements' outer s, or in no orbital, as between the atoms. Most metals' empty p shells aren't projected on, so their neighbours' counts and shares take in part of that weight.", "The d shell of Y is wide enough to take in part of the neighbours' states, so its weight in the filled states and at the Fermi level can be too high.", "These states are calculated without spin–orbit coupling, which would split Pt 5d."], "structure": {"cell": {"a": 4.823, "c": 6.827}, "sites": [["Y", "4i", 0, 0.5, 0.2458], ["Ru", "1a", 0, 0, 0], ["Ru", "1b", 0, 0, 0.5], ["Ru", "1c", 0.5, 0.5, 0], ["Pt", "1d", 0.5, 0.5, 0.5]], "relaxed_in": "r²SCAN", "starting_structure": "a calculated one from the Alexandria database"}, "values": {"filled_shells": {"Y 4d": {"electrons_per_atom": 2.0, "centre_eV": -2.02, "lower_mark_eV": -3.8, "upper_mark_eV": -0.5}, "Ru 4d": {"electrons_per_atom": 7.5, "centre_eV": -1.44, "lower_mark_eV": -2.6, "upper_mark_eV": -0.6}, "Pt 5d": {"electrons_per_atom": 8.9, "centre_eV": -3.49, "lower_mark_eV": -3.9, "upper_mark_eV": -2.1}}, "states_at_the_fermi_level_per_eV_per_atom": 0.48, "mean_states_per_eV_per_atom_in_ranges_from_the_fermi_level": {"−1.5 to 0 eV": 1.53, "−0.3 to 0 eV": 0.57, "0 to 0.3 eV": 0.42, "0 to 1.5 eV": 0.4}, "shares_at_the_fermi_level_percent": {"Ru 4d": 38, "Y 4d": 33, "Pt 5d": 7, "the rest": 22}, "states_at_the_fermi_level_per_eV_per_atom_of_its_element": {"Y 4d": 0.32, "Ru 4d": 0.49, "Pt 5d": 0.25}}, "ground_state": {"method": "r²SCAN", "program": "our DFT code", "energy_above_hull_meV_per_atom": 21, "magnetic_order": "none"}, "notes_on_the_results": {"notes": ["Within 1.5 eV of the Fermi level the density of states, per eV and atom and averaged over about 0.1 eV, is highest (2.65) at −1.35 eV. It stays above half of that from −1.93 to −0.53 eV, which reaches beyond those 1.5 eV. Within 1.5 eV of the Fermi level it is lowest (0.27) at +0.60 eV.", "The remaining notes are on the crystal's structure and ground state.", "Another structure of this formula, one built by analogy with a form of Ru₃PtGa₄, in space group Pmmm, lies 6 meV per atom below the crystal."]}, "run_times": {"this_property": ["Our DFT code, r²SCAN single point with density of states (8 atoms, 320 k-points, 1,960-point k-mesh for the density of states): 17 s on 16 vCPUs (AMD EPYC)."]}}